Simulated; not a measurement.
{"formula": "CaMg2Ni9", "space_group": "R-3m", "property": "surface energy and work function", "of": {"face": "(0 0 0 1)", "termination": "half a plane of Ni, with Mg at 0.54 Å beneath it as cut"}, "method": {"name": "r²SCAN on a slab", "program": "dft", "known_error": "In our r²SCAN tests on four faces of Fe and Ni, work functions were 0.25 to 1.0 eV too low, and Fe's mean surface energy matched measurement; other magnets' are untested."}, "notes": ["The slab was started in the crystal's magnetic order, and no other was tried at the face.", "The surface stress is rough: in our test on one face of a metal, it went from 0.8 to 1.9 N/m with the mesh and the thickness.", "The moments are sizes, for each element's outermost atoms, however deep those lie. Each is within a sphere whose radius is about 0.4 of its atom's shortest bond, so a change in that bond at the face changes the value by that alone.", "The cut leaves half of one plane on each side, and a face that ends in a whole plane can have very different values.", "The cut breaks 44.7 Mg–Ni (2.83 to 2.84 Å), 14.9 Mg–Mg (2.99 Å) and 14.9 Ni–Ni (2.38 Å) bonds per nm², for the two new faces together.", "The slab is bare and stoichiometric. A learned potential (PET-OMat) chose its cut and starting positions, from which r²SCAN relaxed it. A reconstruction may have been missed, and no other thickness was tried.", "The remaining notes are on the crystal's structure and ground state.", "r²SCAN can give a metal moments that are too large, or that the real one lacks, and can choose the wrong order."], "structure": {"cell": {"a": 4.821, "c": 23.338}, "sites": [["Ca", "3a", 0, 0, 0], ["Mg", "6c", 0, 0, 0.1434], ["Ni", "3b", 0, 0, 0.5], ["Ni", "6c", 0, 0, 0.3336], ["Ni", "18h", 0.1654, 0.8346, 0.2491]], "relaxed_in": "r²SCAN", "starting_structure": "a calculated one from the Materials Project", "slab": {"atoms": 48, "thickness_A": 15.6, "surface_cell": {"a": 4.82, "b": 8.35, "gamma": 90.0}}}, "values": {"surface_energy_J_per_m2": 1.88, "work_function_eV": 3.53, "tensile_surface_stress_averaged_over_directions_N_per_m": 1.2, "outer_atoms_move_out_from_slab_middle_A": {"Ni": -0.09}, "moment_within_spheres_of_topmost_atoms_μB": {"Ni": 0.63}, "their_moment_within_spheres_in_the_crystal_μB": {"Ni": 0.39}}, "ground_state": {"method": "r²SCAN", "program": "dft", "energy_above_hull_meV_per_atom": 0, "magnetic_order": "ferromagnetic"}, "notes_on_the_results": {"notes": ["Another cut of this face gives 1.88 J/m², as the mean of its two sides."]}, "run_times": {"this_property": ["The learned potential PET-OMat, first guess at the structure, which DFT may not use (12 atoms): 10 s on 4 vCPUs (AMD EPYC).", "The learned potential PET-OMat, screening and relaxations of candidate slabs, 3 runs (at most 96 atoms): from 68 s (1 face) to 2.6 min (12 faces) on 16 vCPUs, summing to 5.3 min.", "r²SCAN relaxation in a fixed cell, 5 runs (spin-polarised, cell with vacuum): from 48 s (24 atoms, 64 k-points, 4 steps) to 5.0 min (72 atoms, 24 k-points, 4 steps) on 16 vCPUs (AMD EPYC), summing to 14 min.", "r²SCAN single point, 10 runs (spin-polarised): from 52 s (24 atoms, 144 k-points, cell with vacuum) to 8.5 min (72 atoms, 48 k-points, cell with vacuum) on 16 vCPUs (AMD EPYC), summing to 33 min.", "Together these used 14 vCPU-hours.", "These runs were for 5 cuts of its faces together."]}}